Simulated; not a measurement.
{"formula": "MgAl2O4", "space_group": "Fd-3m", "property": "a first look at the mean thermal expansion and, from orthorhombic up, each axis's", "method": {"name": "quasi-harmonic phonons in a learned potential, starting from the crystal as relaxed in r²SCAN", "program": "the learned potential PET-MAD", "settings": {"potential": "PET-MAD"}, "run_in": "PET-MAD", "by_quantity": ["bulk modulus: PET-MAD, Reuss's bound at 300 K, on a structure that the potential relaxed and DFT didn't", "Grüneisen parameter, linear thermal expansion: PET-MAD, quasi-harmonic to first order, on a structure that the potential relaxed and DFT didn't, at 300 K", "heat capacity: PET-MAD, quasi-harmonic to first order, at constant pressure, on a structure that the potential relaxed and DFT didn't, at 300 K", "mean linear thermal expansion: PET-MAD, quasi-harmonic to first order, on a structure that the potential relaxed and DFT didn't"], "in_general": "The potential, not DFT, relaxes the crystal, whose phonons are calculated with it pulled and pushed. Grüneisen's relation gives the expansion, at the volume of 0 K. A potential's phonons can change erratically with strain. Which axis expands most is often wrong. The potential gives the forces and stresses. Our own scripts relax the crystal and take its compliance and force constants by finite differences, phonopy interpolates those, and the scripts sum over the modes.", "caveats": ["This first-order formula was chosen here over the full quasi-harmonic one because it matched measured expansions better, and this crystal may have been among those compared."]}, "structure": {"origin_choice": 2, "cell": {"a": 8.084}, "sites": [["Mg", "8a", 0.125, 0.125, 0.125], ["Al", "16d", 0.5, 0.5, 0.5], ["O", "32e", 0.2636, 0.2636, 0.2636]], "relaxed_in": "r²SCAN", "starting_structure": "a measured one from the Crystallography Open Database"}, "values": {"mean_linear_thermal_expansion_at_300_K_by_a_learned_potential_in_10⁻⁶/K": 6.4, "mean_linear_thermal_expansion_from_300_to_1000_K_by_a_learned_potential_in_10⁻⁶/K": 8.7, "mean_Grüneisen_parameter_at_300_K_by_a_learned_potential": 1.2, "thermal_pressure_coefficient_at_300_K_by_a_learned_potential_in_MPa/K": 3.51, "Reuss_bulk_modulus_at_300_K_by_a_learned_potential_in_GPa": "181.6 (and 190.0 at 0 K without vibrations)", "heat_capacity_at_constant_pressure_at_300_K_by_a_learned_potential_in_J/(K·mol_of_atoms)": 16.9, "thermal_expansion_along_a_at_300_K_by_a_learned_potential_in_10⁻⁶/K": 6.4, "thermal_expansion_along_b_at_300_K_by_a_learned_potential_in_10⁻⁶/K": 6.4, "thermal_expansion_along_c_at_300_K_by_a_learned_potential_in_10⁻⁶/K": 6.4}, "notes_on_the_results": {"notes": ["Thermal expansion, quasi-harmonic to first order, in the learned potential PET-MAD, which learned r²SCAN. The potential itself relaxed the crystal, to 9.41 Å³ per atom, and every value here is for that structure, which DFT didn't relax. The phonons are on a dense mesh, with the crystal pulled and pushed a little. It leaves out electrons, spins, defects, melting and other changes of phase, and any anharmonicity beyond the modes' shift with strain.", "At 300 K the mean linear coefficient is 6.4 × 10⁻⁶/K. The mean coefficient is 0.9 at 100 K, 4.1 at 200 K, 7.6 at 400 K, 8.4 at 500 K, 9.1 at 700 K, 9.5 at 1000 K and 9.7 at 1300 K, and averages 8.7 from 300 to 1000 K. The modes and the stiffness are kept as at 0 K, so a real crystal's coefficient usually rises further when hot.", "At 300 K the coefficient is the mean Grüneisen parameter, 1.20, times the heat capacity, 2.92 J/(K cm³), over three times the bulk modulus, 183.2 GPa by Reuss's bound, all at the volume that zero-point motion gives at 0 K. The first two multiply to the thermal pressure coefficient, by which the pressure rises at fixed volume: 3.51 MPa/K.", "The lowest third of the modes, at 282 cm⁻¹ on average and with 38% of their kinetic energy on O, have a Grüneisen parameter of 0.80, and add 1.8 × 10⁻⁶/K to the mean coefficient. For the middle third (450 cm⁻¹, 58% on O) those are 1.60 and 2.9, and for the highest (653 cm⁻¹, 76% on O) 1.34 and 1.7.", "Zero-point motion changes the static crystal's volume by +1.04%, and warming to 300 K by a further +0.24%. That takes the bulk modulus from the static crystal's 190.0 GPa to 181.6. The heat capacity at 300 K is 16.7 J/(K·mol of atoms) at constant volume, and 16.9 at constant pressure."]}, "run_times": {"this_calculation": ["The learned potential PET-MAD, relaxation (14 atoms): 15 s on 4 vCPUs (AMD EPYC).", "The learned potential PET-MAD, relaxation, and quasi-harmonic phonons in supercells (14-atom unit cell): 62 s on 4 vCPUs (AMD EPYC).", "Together these used 5.1 vCPU-minutes."]}}